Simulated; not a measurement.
{"formula": "LiAgHfCl6", "space_group": "P-31c", "property": "electric field gradients and quadrupole couplings", "method": {"name": "r²SCAN", "program": "dft", "known_error": "In our tests on 74 crystals, 83 quadrupole couplings of various elements lay typically 10% from the measured ones, and within 25% four times in five, though small ones can be far off."}, "notes": ["The gradients are for atoms at rest. Vzz is the tensor's principal value of largest size. A coupling is the size of eQVzz/h, for the isotope's tabulated quadrupole moment Q (Stone, IAEA, INDC(NDS)-0833, 2021).", "Spin–orbit coupling is left out, which can move the gradients at and beside Hf. In our tests it moved some heavy elements' by next to nothing, and Bi's in Bi₂Se₃ by over half.", "The remaining notes are on the crystal's structure and ground state.", "r²SCAN puts Cu's and Ag's filled d levels too high, so such a compound's gap is typically 1 to 2 eV too narrow, and can close."], "values": {"sites": {"Li": {"Vzz_1e21_V_per_m2": -0.005, "asymmetry": 0.0, "isotope": "7Li", "quadrupole_coupling_size_MHz": 0.0049, "highest_NQR_line_MHz": 0.0024}, "Ag": {"Vzz_1e21_V_per_m2": -0.54, "asymmetry": 0.0}, "Hf": {"Vzz_1e21_V_per_m2": 0.76, "asymmetry": 0.0, "isotope": "177Hf", "quadrupole_coupling_size_MHz": 61.6, "highest_NQR_line_MHz": 13.2}, "Cl": {"Vzz_1e21_V_per_m2": 7.32, "asymmetry": 0.7, "Vzz_axis": "at 17° to its shortest bond (to Hf)", "isotope": "35Cl", "quadrupole_coupling_size_MHz": 14.5, "highest_NQR_line_MHz": 7.8}}}, "structure": {"cell": {"a": 6.404, "c": 11.925}, "sites": [["Li", "2c", "1/3", "2/3", 0.25], ["Ag", "2b", 0, 0, 0], ["Hf", "2d", "2/3", "1/3", 0.25], ["Cl", "12i", 0.0113, 0.3597, 0.632]], "relaxed_in": "r²SCAN", "starting_structure": "a calculated one from the Alexandria database"}, "ground_state": {"method": "r²SCAN", "program": "dft", "energy_above_hull_meV_per_atom": 0, "magnetic_order": "none"}, "notes_on_the_results": {"notes": ["By Löwdin's projections, Cl's p orbital along the axis of Vzz holds 1.75 electrons, and the two across it 1.87 each on average. These counts move charge from anions to cations, so they compare only between sites with like neighbours, and to about 0.03 electron. In our tests an imbalance of under 0.2 electron followed the gradient poorly."]}, "run_times": {"this_property": ["r²SCAN single point with electric field gradients (18 atoms, 144 k-points): 41 s on 4 vCPUs (Intel Xeon).", "r²SCAN single point (18 atoms, 144 k-points): 64 s on 4 vCPUs (Intel Xeon).", "Together these used 7.0 vCPU-minutes."]}}